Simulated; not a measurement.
{"material": "HfO2 with Ca on 6.25% of the cation sites and Ta on 12.5% of the cation sites, stress-free", "series": ["Fluorite oxides with 2 Ca on cation sites and 4 Ta on cation sites, in a cell of 32 formula units, stress-free: the host changes", "HfO2 with 2 X on cation sites and 4 Ta on cation sites, in a cell of 32 formula units, stress-free: the element X changes", "HfO2 with n Ca on cation sites and 2n Ta on cation sites, in a cell of 32 formula units, stress-free: the number n changes"], "method": "Plane-wave PAW DFT in our DFT code, with static nuclei, in a neutral periodic cell of 32 formula units, Hf26Ta4Ca2O64. Structures were searched with the learned potential PET-MAD, which also proposed the steps, and relaxed on r²SCAN+rVV10's forces at the k-point (¼, ¼, ¼). Values in r²SCAN, PBEsol and LDA are each relaxed again in that functional, on its own lattice, and HSE06's are single points on the r²SCAN+rVV10 structures. Energies, gaps and charges are taken on four k-points that include Γ, after a search for lower electronic states, which also tries spin in the main method, and in the others if the gap is narrow. A gap is between the last filled and the first empty level there, a defect's included. The smooth cutoff is centred at 570 eV, or 510 eV in HSE06. The cell's edges are free and its angles held, but for the monoclinic phase's own. The polar phase's long axis is a, its polar and spacer layers alternate along b, and its polar axis is c. Space groups are those of the pure oxides. Each phase was tested for a plateau by relaxing its atoms further, towards 0.001 eV/Å, and then its cell if they moved, and any fall of over 0.5 meV per formula unit was kept. The cations are in one fixed quasi-random arrangement. Coordinations are Hoppe's effective ones, with their weighted bond lengths. The search for the tetragonal phase leans against forms in which Hf and Zr lose their eighth bond, and of two searches for a sevenfold phase, one that keeps it whole is preferred to one that half collapses. Two cells' levels are lined up by the mean electrostatic potential at their O atoms. There is no vibrational, surface or interface energy.", "known_errors": ["The checks against measurements give mean differences, for r²SCAN+rVV10 unless another method is named. Our marks were set beforehand. A value's is in brackets, and changes between compositions or stresses have to be within 50% of their size, with 80% going the right way.", "The polar phase's lattice constants, against measured ones of HfO2 with Ce, Y or Zr and of ZrO2: 0.6% off on 16 values (mark 1%). This met our marks.", "The HSE06 gap, against a film of Hf0.5Zr0.5O2: 6% too high on 1 value (mark 10%). This met our marks.", "The tetragonal phase's energy over the monoclinic's at 0 K, against the heats of that change in hot HfO2 and ZrO2: 28% too high on 2 values (mark 30%); the change is 98% off. This missed our marks.", "Whether the dopants with which one lab found a high remanent polarisation (Y, La, Sr, Ba, Nd, Sm and Er) favour polar over monoclinic HfO2, at 6.25%, more than those with a low one (Al, Ga, In, Mg, Co and Ni): 42 of 42 pairs go the right way. This met our marks. The order within either group wasn't tested.", "Which way HfO2's phases move with more Y, Sr, Ba, Mg or Ce, against experiment: 5 of 6 go the right way. This met our marks. The wrong one is Mg's.", "Other dopants weren't checked, nor the effects of vacancies or strain.", "VASP's r²SCAN+rVV10 differs by 6% on 23 energies (of 36 meV per formula unit on average).", "In undoped crystals, on 33 energies (of 47 meV per formula unit on average), the differences from the RPA are 6% for r²SCAN+rVV10, 33% for r²SCAN, 13% for PBEsol, 35% for LDA and 50% for HSE06.", "A doped cell's stress-free phases are searched twice, the second time harder. So a lower form may remain.", "Another quasi-random arrangement of the dopants changed 84 energies between phases by 24% on average, and 28 meV per formula unit at most."], "doubts": ["Some of these results are doubtful; see the notes after them."], "energy_over_the_polar_phase_meV_per_formula_unit": {"monoclinic (P2₁/c)": {"r²SCAN+rVV10": -58.1, "r²SCAN": -73.9, "PBEsol": -73.3, "LDA": -63.0, "HSE06": -82.4, "methods_agree_on_the_sign": "yes"}, "antipolar orthorhombic (Pbca)": {"r²SCAN+rVV10": -16.3, "r²SCAN": -11.9, "PBEsol": -13.4, "LDA": -15.8, "HSE06": -9.2, "methods_agree_on_the_sign": "yes"}, "tetragonal (P4₂/nmc)": {"r²SCAN+rVV10": 48.3, "r²SCAN": 39.0, "PBEsol": 44.3, "LDA": 40.6, "HSE06": 33.6, "methods_agree_on_the_sign": "yes"}, "non-polar orthorhombic (Pbcn)": {"r²SCAN+rVV10": 47.2, "r²SCAN": 4.5, "PBEsol": 44.6, "HSE06": -18.1, "methods_agree_on_the_sign": "no among these, but there is no value in LDA"}}, "lowest_of_these": {"r²SCAN+rVV10": "monoclinic", "r²SCAN": "monoclinic", "PBEsol": "monoclinic", "LDA": "monoclinic", "HSE06": "monoclinic"}, "r²SCAN+rVV10_over_the_polar_phase_in_two_other_quasi_random_arrangements_searched_once_meV_per_formula_unit": [{"monoclinic": -46.0, "antipolar": -18.0, "tetragonal": 41.8, "Pbcn": 48.6}, {"monoclinic": -30.0, "antipolar": -18.6, "tetragonal": 43.8, "Pbcn": 43.3}], "changes": {"from": "HfO2, stress-free", "the monoclinic (P2₁/c) phase's energy over the polar phase's, in meV per formula unit": {"r²SCAN+rVV10": -13.9, "r²SCAN": -12.2, "PBEsol": -12.5, "LDA": -13.4, "HSE06": -13.1, "methods_agree_on_the_sign": "yes"}, "the antipolar orthorhombic (Pbca) phase's energy over the polar phase's, in meV per formula unit": {"r²SCAN+rVV10": 3.5, "r²SCAN": 4.1, "PBEsol": 3.3, "LDA": 2.8, "HSE06": 4.2, "methods_agree_on_the_sign": "yes"}, "the tetragonal (P4₂/nmc) phase's energy over the polar phase's, in meV per formula unit": {"r²SCAN+rVV10": -33.0, "r²SCAN": -43.7, "PBEsol": -31.0, "LDA": -27.7, "HSE06": -43.6, "methods_agree_on_the_sign": "yes"}, "the non-polar orthorhombic (Pbcn) phase's energy over the polar phase's, in meV per formula unit": {"r²SCAN+rVV10": -18.7, "r²SCAN": -15.9, "PBEsol": -18.0, "HSE06": -14.0, "methods_agree_on_the_sign": "yes among these, but there is no value in LDA"}, "the polar phase's gap, in eV": {"r²SCAN+rVV10": -1.06, "r²SCAN": -1.01, "PBEsol": -0.92, "LDA": -0.96, "HSE06": -1.12, "methods_agree_on_the_sign": "yes"}, "the polar phase's last filled and first empty levels, in eV": {"HSE06": [0.29, -0.84]}}, "phases": {"polar orthorhombic (Pca2₁)": {"search": "PET-MAD relaxed 51 starts, of which 51 kept this phase, and r²SCAN+rVV10 refined 2.", "r²SCAN+rVV10": {"a_b_c_A": [5.237, 5.015, 5.052], "volume_per_cation_site_A3": 33.17, "by_element": {"Ta": {"coordination": 6.5, "bond_A": 2.043, "bader_charge_e": 3.04}, "Hf": {"coordination": 6.7, "bond_A": 2.128, "bader_charge_e": 2.73}, "Ca": {"coordination": 6.7, "bond_A": 2.284, "bader_charge_e": 1.58}, "O": {"coordination": 3.3, "bond_A": 2.118, "bader_charge_e": -1.35}}, "mean_anion_shifts_from_fluorite_A": {"tetragonal_along_a": 0.353, "polar_along_c": 0.282, "antipolar_along_c": 0.287}, "rms_shift_from_the_pure_phase_A": 0.1}, "r²SCAN": {"a_b_c_A": [5.255, 5.028, 5.07]}, "PBEsol": {"a_b_c_A": [5.234, 5.016, 5.051]}, "LDA": {"a_b_c_A": [5.186, 4.975, 5.005]}, "gap_eV": {"r²SCAN+rVV10": 3.92, "r²SCAN": 3.97, "PBEsol": 3.46, "LDA": 3.41, "HSE06": 5.02}}, "monoclinic (P2₁/c)": {"search": "PET-MAD relaxed 51 starts, of which 51 kept this phase, and r²SCAN+rVV10 refined 2.", "r²SCAN+rVV10": {"a_b_c_A": [5.253, 5.092, 5.184], "angles_deg": [90.0, 90.0, 99.2], "volume_per_cation_site_A3": 34.22, "by_element": {"Ta": {"coordination": 6.3, "bond_A": 2.032, "bader_charge_e": 3.02}, "Hf": {"coordination": 6.7, "bond_A": 2.124, "bader_charge_e": 2.72}, "Ca": {"coordination": 6.8, "bond_A": 2.284, "bader_charge_e": 1.57}, "O": {"coordination": 3.3, "bond_A": 2.117, "bader_charge_e": -1.34}}}, "r²SCAN": {"a_b_c_A": [5.289, 5.117, 5.183], "angles_deg": [90.0, 90.0, 99.4]}, "PBEsol": {"a_b_c_A": [5.268, 5.102, 5.175], "angles_deg": [90.0, 90.0, 99.6]}, "LDA": {"a_b_c_A": [5.212, 5.053, 5.139], "angles_deg": [90.0, 90.0, 99.6]}, "gap_eV": {"r²SCAN+rVV10": 4.1, "r²SCAN": 4.07, "PBEsol": 3.56, "LDA": 3.55, "HSE06": 5.21}, "last_filled_and_first_empty_levels'_shifts_from_the_polar_phase_eV": {"HSE06": [-0.22, -0.03]}}, "antipolar orthorhombic (Pbca)": {"search": "PET-MAD relaxed 51 starts, of which 51 kept this phase, and r²SCAN+rVV10 refined 2.", "r²SCAN+rVV10": {"a_b_c_A": [5.221, 4.99, 5.053], "volume_per_cation_site_A3": 32.91, "by_element": {"Ta": {"coordination": 6.6, "bond_A": 2.045, "bader_charge_e": 3.03}, "Hf": {"coordination": 6.8, "bond_A": 2.131, "bader_charge_e": 2.73}, "Ca": {"coordination": 6.7, "bond_A": 2.29, "bader_charge_e": 1.58}, "O": {"coordination": 3.3, "bond_A": 2.12, "bader_charge_e": -1.35}}}, "r²SCAN": {"a_b_c_A": [5.23, 5.006, 5.069]}, "PBEsol": {"a_b_c_A": [5.219, 4.991, 5.052]}, "LDA": {"a_b_c_A": [5.177, 4.948, 5.006]}, "gap_eV": {"r²SCAN+rVV10": 3.63, "r²SCAN": 3.65, "PBEsol": 3.2, "LDA": 3.17, "HSE06": 4.74}, "last_filled_and_first_empty_levels'_shifts_from_the_polar_phase_eV": {"HSE06": [0.13, -0.14]}}, "tetragonal (P4₂/nmc)": {"search": "PET-MAD relaxed 51 starts, of which 36 kept this phase, and r²SCAN+rVV10 refined 7.", "r²SCAN+rVV10": {"a_b_c_A": [5.266, 5.052, 5.076], "volume_per_cation_site_A3": 33.76, "by_element": {"Ta": {"coordination": 5.5, "bond_A": 1.976, "bader_charge_e": 3.02}, "Hf": {"coordination": 6.3, "bond_A": 2.119, "bader_charge_e": 2.73}, "Ca": {"coordination": 7.6, "bond_A": 2.35, "bader_charge_e": 1.59}, "O": {"coordination": 3.0, "bond_A": 2.104, "bader_charge_e": -1.35}}, "rms_shift_from_the_pure_phase_A": 0.3, "share_of_Hf_and_Zr_with_eight_bonds_of_those_that_vacancies_allow": 0.31}, "r²SCAN": {"a_b_c_A": [5.3, 5.067, 5.091]}, "PBEsol": {"a_b_c_A": [5.261, 5.054, 5.078]}, "LDA": {"a_b_c_A": [5.11, 5.022, 5.021]}, "gap_eV": {"r²SCAN+rVV10": 4.38, "r²SCAN": 4.43, "PBEsol": 3.9, "LDA": 3.44, "HSE06": 5.53}, "last_filled_and_first_empty_levels'_shifts_from_the_polar_phase_eV": {"HSE06": [-0.28, 0.24]}}, "non-polar orthorhombic (Pbcn)": {"search": "PET-MAD relaxed 51 starts, of which 51 kept this phase, and r²SCAN+rVV10 refined 2.", "r²SCAN+rVV10": {"a_b_c_A": [5.688, 4.908, 5.201], "volume_per_cation_site_A3": 36.3, "by_element": {"Ta": {"coordination": 5.7, "bond_A": 1.986, "bader_charge_e": 3.05}, "Hf": {"coordination": 5.7, "bond_A": 2.078, "bader_charge_e": 2.73}, "Ca": {"coordination": 5.9, "bond_A": 2.28, "bader_charge_e": 1.6}, "O": {"coordination": 2.8, "bond_A": 2.068, "bader_charge_e": -1.35}}}, "r²SCAN": {"a_b_c_A": [5.729, 4.907, 5.226]}, "PBEsol": {"a_b_c_A": [5.697, 4.907, 5.201]}, "gap_eV": {"r²SCAN+rVV10": 4.31, "r²SCAN": 4.32, "PBEsol": 3.86, "HSE06": 5.44}, "last_filled_and_first_empty_levels'_shifts_from_the_polar_phase_eV": {"HSE06": [-0.42, 0.0]}}}, "r²SCAN+rVV10_structure_of_the_polar_phase": {"cell_A": [[10.474, 0.0, 0.0], [0.0, 10.03, 0.0], [0.0, 0.0, 10.105]], "fractional_positions": {"Ta": "0.0177 0.0102 0.0030; 0.5177 0.5098 0.4985; 0.4789 0.7426 0.7515; 0.7314 0.5097 0.2437", "Hf": "0.0177 0.0076 0.4992; 0.9866 0.2425 0.2509; 0.9802 0.2422 0.7501; 0.0163 0.5070 0.0010; 0.0184 0.5066 0.4988; 0.9853 0.7385 0.2488; 0.9860 0.7388 0.7476; 0.2380 0.0124 0.2492; 0.2336 0.0088 0.7528; 0.2717 0.2447 0.0052; 0.2656 0.2396 0.5032; 0.2302 0.5044 0.7516; 0.2626 0.7391 0.0053; 0.2646 0.7395 0.4971; 0.5154 0.0116 0.0006; 0.5139 0.0117 0.4951; 0.4822 0.2411 0.7468; 0.5132 0.5092 0.0002; 0.4828 0.7432 0.2524; 0.7335 0.0073 0.2511; 0.7337 0.0075 0.7503; 0.7632 0.2412 0.9968; 0.7656 0.2371 0.4973; 0.7337 0.5089 0.7498; 0.7661 0.7461 0.0009; 0.7682 0.7409 0.4993", "Ca": "0.2368 0.5065 0.2514; 0.4891 0.2433 0.2504", "O": "0.1309 0.1426 0.1215; 0.1177 0.1456 0.3744; 0.1322 0.1447 0.6280; 0.1067 0.1350 0.8765; 0.0544 0.4057 0.1720; 0.1787 0.4058 0.4498; 0.0586 0.4132 0.6865; 0.1789 0.4086 0.9269; 0.1183 0.6559 0.1175; 0.1129 0.6512 0.3809; 0.1351 0.6434 0.6265; 0.1155 0.6460 0.8734; 0.0619 0.9162 0.1761; 0.1828 0.9101 0.4330; 0.0677 0.9084 0.6813; 0.1824 0.9148 0.9389; 0.3747 0.0859 0.1175; 0.3656 0.1034 0.3804; 0.3824 0.0992 0.6271; 0.3685 0.1070 0.8717; 0.3206 0.3357 0.1620; 0.4343 0.3504 0.4565; 0.3119 0.3342 0.6883; 0.4371 0.3435 0.9224; 0.3926 0.6194 0.1179; 0.3818 0.6039 0.3881; 0.3919 0.6058 0.6293; 0.3627 0.6087 0.8720; 0.3099 0.8339 0.1895; 0.4313 0.8412 0.4322; 0.3164 0.8331 0.6867; 0.4330 0.8403 0.9201; 0.6434 0.1339 0.1180; 0.6276 0.1381 0.3808; 0.6308 0.1392 0.6263; 0.6174 0.1476 0.8730; 0.5756 0.4303 0.1785; 0.6801 0.4142 0.4267; 0.5658 0.4143 0.6735; 0.6842 0.4148 0.9287; 0.6413 0.6510 0.1268; 0.6193 0.6380 0.3731; 0.6286 0.6465 0.6232; 0.6080 0.6489 0.8708; 0.5657 0.9078 0.1786; 0.6788 0.9020 0.4281; 0.5621 0.8991 0.6844; 0.6835 0.9093 0.9274; 0.8901 0.1088 0.1200; 0.8699 0.1012 0.3732; 0.8813 0.1046 0.6243; 0.8662 0.1003 0.8770; 0.8070 0.3423 0.1878; 0.9295 0.3383 0.4314; 0.8103 0.3374 0.6815; 0.9283 0.3398 0.9279; 0.8743 0.5970 0.1272; 0.8624 0.6026 0.3707; 0.8822 0.6040 0.6243; 0.8639 0.6137 0.8752; 0.8196 0.8404 0.1782; 0.9319 0.8394 0.4314; 0.8159 0.8388 0.6813; 0.9391 0.8498 0.9348"}}, "notes_on_the_results": {"doubts": ["The cell that is listed as tetragonal is so only on average. It has distorted with the cell's own period, and only 31% of the Hf and Zr that could have eight bonds keep them. An undistorted tetragonal phase would lie higher.", "In LDA, the Pbcn phase relaxed to a structure nearer to the polar phase. It ended 0.12 Å rms from the pure polar phase, with 0 atoms over 0.7 Å from its sites, and 4% of the way to another variant of it."]}, "run_times": ["one phase's search with PET-MAD, and its r²SCAN+rVV10 relaxations in our DFT code, 20 runs (96 atoms): 152 to 1,018 s each on 8 vCPUs (AMD EPYC, AMD EPYC 9755, Intel Xeon).", "tighter r²SCAN+rVV10 relaxations of the phases in our DFT code, 16 runs (96 atoms): 71 to 301 s each on 8 vCPUs (AMD EPYC 9755).", "r²SCAN+rVV10 single points in our DFT code, with a search for lower electronic states and Bader charges (96 atoms): 2,723 s on 8 vCPUs (AMD EPYC 9755).", "the phases, bands and saddle relaxed again in r²SCAN, in our DFT code, with steps from PET-MAD (96 atoms): 3,522 s on 8 vCPUs (AMD EPYC 9755).", "tighter r²SCAN relaxations of the phases in our DFT code (96 atoms): 450 s on 8 vCPUs (AMD EPYC 9755).", "r²SCAN single points in our DFT code, with a search for lower electronic states (96 atoms): 1,062 s on 8 vCPUs (AMD EPYC 9755).", "the phases, bands and saddle relaxed again in PBEsol, in our DFT code, with steps from PET-MAD (96 atoms): 1,562 s on 8 vCPUs (AMD EPYC 9755).", "tighter PBEsol relaxations of the phases in our DFT code (96 atoms): 357 s on 8 vCPUs (AMD EPYC 9755).", "PBEsol single points in our DFT code, with a search for lower electronic states (96 atoms): 264 s on 8 vCPUs (AMD EPYC 9755).", "the phases, bands and saddle relaxed again in LDA, in our DFT code, with steps from PET-MAD (96 atoms): 2,691 s on 8 vCPUs (AMD EPYC 9755).", "tighter LDA relaxations of the phases in our DFT code (96 atoms): 188 s on 8 vCPUs (AMD EPYC 9755).", "LDA single points in our DFT code, with a search for lower electronic states (96 atoms): 186 s on 8 vCPUs (AMD EPYC 9755).", "HSE06 single points in our DFT code, with a search for lower electronic states, 2 runs (96 atoms): 83 to 95 s each on one H100.", "r²SCAN+rVV10 single points in our DFT code, with a search for lower electronic states, 2 runs (96 atoms): 370 to 399 s each on 8 vCPUs (AMD EPYC 9755)."]}